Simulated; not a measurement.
{"formula": "Bi", "space_group": "R-3m", "property": "sound speeds, the Debye temperature, and rough estimates of the thermal conductivity", "method": {"name": "Christoffel's equation for sound, starting from the crystal as relaxed in rVV10", "program": "VASP 6.6.1", "run_in": "rVV10", "by_quantity": ["Debye temperature, longitudinal speed of sound, transverse speed of sound: rVV10, from the elastic constants"], "in_general": "The elastic constants, from strained cells in the ground state's own method, give the speeds and the Debye temperature. Cahill's model gives the conductivity of a glass, and Slack's formula a rough one for the crystal, with no scattering calculated and the anharmonicity guessed from Poisson's ratio. In our test on 51 measured crystals, with r²SCAN's elastic constants, Slack's was typically off by a factor of 2.6, either way. The ground state's own program gives the stresses. Our own scripts fit the elastic constants to them, and apply the published formulas."}, "values": {"longitudinal_sound_speed_of_a_polycrystal_in_km/s": 2.38, "shear_sound_speed_of_a_polycrystal_in_km/s": 1.25, "Debye_mean_of_the_sound_speeds_in_km/s": 1.35, "highest_sound_speed_in_any_direction_in_km/s": 2.83, "lowest_sound_speed_in_any_direction_in_km/s": 0.94, "acoustic_impedance_of_a_polycrystal_in_MRayl": 22.1, "Debye_temperature_from_the_elastic_constants_in_K": 120, "least_lattice_thermal_conductivity_at_300_K_by_Cahill's_model_in_W/(m_K)": 0.24, "lattice_thermal_conductivity_at_300_K_by_Slack's_formula_in_W/(m_K)": 2.3}, "structure": {"cell": {"a": 4.632, "c": 12.072}, "sites": [["Bi", "6c", 0, 0, 0.2344]], "relaxed_in": "rVV10", "starting_structure": "a measured one from the Crystallography Open Database"}, "notes_on_the_results": {"notes": ["Sound, from the elastic constants by VASP's rVV10: in a polycrystal 2.38 km/s lengthwise and 1.25 in shear, from a bulk modulus of 33.3 GPa, a shear modulus of 14.6 GPa and a density of 9.28 g/cm³. Its acoustic impedance is 22.1 MRayl.", "The three waves' speeds in km/s are 2.75, 1.71 and 0.94 along a; 1.98, 1.14 and 1.14 along c. Over all directions they range from 0.94 to 2.83.", "Debye temperature: 120 K, from a mean speed of 1.35 km/s, which is over the single crystal's directions and weights the slowest waves most.", "Cahill's model gives 0.24 W/(m K) at 300 K for the conductivity that its lattice would have as a glass, which is roughly the least that it could have.", "Slack's formula gives 2.3 W/(m K) at 300 K, for 2 atoms in the primitive cell and a Grüneisen parameter of 1.83, which is only guessed from Poisson's ratio, 0.31. No scattering of phonons was calculated."]}, "run_times": {"this_calculation": ["The learned potential PET-OMat, finite-difference Hessian to precondition DFT's relaxation, 4 runs (2 atoms): 8 to 9 s each on 4 vCPUs, summing to 35 s.", "VASP, rVV10 relaxation in a fixed cell for the elastic constants, 4 runs (2 atoms, 18×18×18 k-mesh): from 5.7 min (3 steps) to 9.7 min (4 steps) on 16 vCPUs, summing to 30 min.", "Together these used 8.2 vCPU-hours."]}}